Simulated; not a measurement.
{"formula": "Ba2P2S6", "space_group": "P2_1/c", "property": "Raman spectrum", "method": {"name": "harmonic modes at Γ, from force constants by displacements in r²SCAN+rVV10, and Born charges and Raman tensors by perturbation theory in r²SCAN, with Placzek's formula for a powder's areas at 532 nm and 300 K, off resonance", "program": "The DFT code, with our own scripts for the modes, their symmetries and their areas", "known_error": "In our tests on 40 insulators, half of 110 measured Raman lines were met within 1.4%, and nine in ten within 7%; the line of largest area was the one that is measured strongest in 8 of 10 crystals (whose spectra we took from memory), and no efficiency was set against a measured one."}, "notes": ["Strongest means of largest area. Widths aren't calculated, and a narrow line may stand taller.", "Only a few kinds of bond are examined in naming a mode's motion, so it may also stretch others.", "The remaining notes are on the crystal's structure and ground state.", "The gap in r²SCAN+rVV10 is typically 20 to 30% too narrow, by our tests."], "values": {"lines_allowed_by_symmetry": 30, "strongest_line_cm-1": 385, "strongest_line_percent_of_area": 31, "strongest_line_efficiency_1e-9_per_cm_per_sr": 840, "total_efficiency_1e-9_per_cm_per_sr": 2700, "lines": [{"frequency_cm-1": 51, "symmetry": "Ag", "area_percent_of_strongest": 10, "kinetic_energy_and_motion": "Ba 77%, S 21%"}, {"frequency_cm-1": 62, "symmetry": "Bg", "area_percent_of_strongest": "<1", "kinetic_energy_and_motion": "Ba 83%, S 15%"}, {"frequency_cm-1": 70, "symmetry": "Ag", "area_percent_of_strongest": 1, "kinetic_energy_and_motion": "Ba 87%"}, {"frequency_cm-1": 72, "symmetry": "Bg", "area_percent_of_strongest": 3, "kinetic_energy_and_motion": "Ba 78%, S 20%"}, {"frequency_cm-1": 74, "symmetry": "Ag", "area_percent_of_strongest": 2, "kinetic_energy_and_motion": "Ba 95%"}, {"frequency_cm-1": 98, "symmetry": "Bg", "area_percent_of_strongest": "<1", "kinetic_energy_and_motion": "S 49%, Ba 47%"}, {"frequency_cm-1": 101, "symmetry": "Ag", "area_percent_of_strongest": 15, "kinetic_energy_and_motion": "S 81%; turns P₂S₆ groups"}, {"frequency_cm-1": 110, "symmetry": "Bg", "area_percent_of_strongest": 5, "kinetic_energy_and_motion": "Ba 60%, S 35%"}, {"frequency_cm-1": 121, "symmetry": "Bg", "area_percent_of_strongest": "<1", "kinetic_energy_and_motion": "S 70%, Ba 23%; turns P₂S₆ groups"}, {"frequency_cm-1": 128, "symmetry": "Ag", "area_percent_of_strongest": 1, "kinetic_energy_and_motion": "S 80%; turns P₂S₆ groups"}, {"frequency_cm-1": 140, "symmetry": "Ag", "area_percent_of_strongest": 3, "kinetic_energy_and_motion": "S 89%; turns P₂S₆ groups"}, {"frequency_cm-1": 144, "symmetry": "Bg", "area_percent_of_strongest": 4, "kinetic_energy_and_motion": "S 96%; turns P₂S₆ groups"}, {"frequency_cm-1": 189, "symmetry": "Ag", "area_percent_of_strongest": 7, "kinetic_energy_and_motion": "S 89%; bends P₂S₆ groups"}, {"frequency_cm-1": 196, "symmetry": "Bg", "area_percent_of_strongest": 14, "kinetic_energy_and_motion": "S 92%; bends P₂S₆ groups"}, {"frequency_cm-1": 197, "symmetry": "Ag", "area_percent_of_strongest": 16, "kinetic_energy_and_motion": "S 94%; bends P₂S₆ groups"}, {"frequency_cm-1": 203, "symmetry": "Bg", "area_percent_of_strongest": 14, "kinetic_energy_and_motion": "S 94%; bends P₂S₆ groups"}, {"frequency_cm-1": 205, "symmetry": "Ag", "area_percent_of_strongest": 46, "kinetic_energy_and_motion": "S 92%; bends P₂S₆ groups"}, {"frequency_cm-1": 205, "symmetry": "Bg", "area_percent_of_strongest": 10, "kinetic_energy_and_motion": "S 90%; bends P₂S₆ groups"}, {"frequency_cm-1": 258, "symmetry": "Ag", "area_percent_of_strongest": 17, "kinetic_energy_and_motion": "S 81%, P 19%; bends P₂S₆ groups"}, {"frequency_cm-1": 258, "symmetry": "Bg", "area_percent_of_strongest": 5, "kinetic_energy_and_motion": "S 82%, P 18%; bends P₂S₆ groups"}, {"frequency_cm-1": 273, "symmetry": "Ag", "area_percent_of_strongest": 25, "kinetic_energy_and_motion": "S 83%, P 16%; bends P₂S₆ groups"}, {"frequency_cm-1": 277, "symmetry": "Bg", "area_percent_of_strongest": 4, "kinetic_energy_and_motion": "S 84%, P 15%; bends P₂S₆ groups"}, {"frequency_cm-1": 383, "symmetry": "Bg", "area_percent_of_strongest": 2, "kinetic_energy_and_motion": "S 80%, P 19%; stretches P–P"}, {"frequency_cm-1": 385, "symmetry": "Ag", "area_percent_of_strongest": 100, "kinetic_energy_and_motion": "S 80%, P 20%; stretches P–P"}, {"frequency_cm-1": 561, "symmetry": "Bg", "area_percent_of_strongest": 3, "kinetic_energy_and_motion": "P 77%, S 23%; stretches P–S symmetrically"}, {"frequency_cm-1": 562, "symmetry": "Ag", "area_percent_of_strongest": 16, "kinetic_energy_and_motion": "P 76%, S 24%; stretches P–S symmetrically"}, {"frequency_cm-1": 577, "symmetry": "Ag", "area_percent_of_strongest": 2, "kinetic_energy_and_motion": "P 65%, S 35%; stretches P–S antisymmetrically"}, {"frequency_cm-1": 581, "symmetry": "Bg", "area_percent_of_strongest": "<1", "kinetic_energy_and_motion": "P 65%, S 35%; stretches P–S antisymmetrically"}, {"frequency_cm-1": 589, "symmetry": "Ag", "area_percent_of_strongest": "<1", "kinetic_energy_and_motion": "P 66%, S 34%; stretches P–S antisymmetrically"}, {"frequency_cm-1": 608, "symmetry": "Bg", "area_percent_of_strongest": "<1", "kinetic_energy_and_motion": "P 65%, S 35%; stretches P–S antisymmetrically"}], "optical_modes_by_where_symmetry_allows_them": {"Raman": "15Ag + 15Bg", "infrared": "14Au + 13Bu"}, "mean_electronic_permittivity": 4.64}, "structure": {"cell": {"a": 6.738, "b": 7.568, "c": 11.951, "beta": 123.17}, "sites": [["Ba", "4e", 0.2103, 0.0932, 0.2497], ["P", "4e", 0.1067, 0.6154, 0.061], ["S", "4e", 0.1369, 0.2054, 0.9622], ["S", "4e", 0.283, 0.7023, 0.9784], ["S", "4e", 0.3136, 0.5265, 0.2508]], "relaxed_in": "r²SCAN+rVV10", "starting_structure": "a measured one from the Crystallography Open Database"}, "ground_state": {"method": "r²SCAN+rVV10", "program": "dft", "energy_above_hull_meV_per_atom": 0, "magnetic_order": "none"}, "notes_on_the_results": {"notes": ["In the vibration at 385 cm⁻¹, with the largest move of an atom taken as 0.1 Å, the first-order changes of length include +0.07 to +0.08 Å for P–S (2.02 to 2.03 Å long), +0.18 Å for P–P (2.23 Å long) and −0.05 to +0.01 Å for Ba–S (3.22 to 3.56 Å long, and changing most at 3.35).", "For the three strongest lines, the sites with at least 15% of the kinetic energy are: S2 (27%), S3 (27%), S1 (25%) and P (20%) in the Ag line at 385 cm⁻¹; S1 (42%), S2 (26%) and S3 (23%) in the Ag line at 205 cm⁻¹; S1 (35%), S3 (24%), S2 (24%) and P (16%) in the Ag line at 273 cm⁻¹. An element's sites are numbered in the structure's order.", "A separate calculation of its harmonic spectrum, by frozen waves, found no imaginary mode at its own wavevectors."]}, "run_times": {"this_property": ["r²SCAN+rVV10 finite-difference Γ-point phonons with their ground state (20 atoms, 24 k-points): 2.1 min on 16 vCPUs (AMD EPYC).", "r²SCAN DFPT permittivity and Born charges with their ground state (20 atoms, 24 k-points, further k-points of its own for the field's response): 24 s on 16 vCPUs (AMD EPYC).", "r²SCAN DFPT Raman tensors and χ⁽²⁾ with their ground state (20 atoms, 12 k-points, 48-point k-mesh for the density and further k-points of its own for the field's response): 2.5 min on 16 vCPUs (AMD EPYC).", "Together these used 81 vCPU-minutes."]}}